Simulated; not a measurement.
{"formula": "Tm2Ge2O7", "space_group": "P4_12_12", "property": "electric field gradients and quadrupole couplings", "method": {"name": "r²SCAN", "program": "our DFT code", "known_error": "In our tests on 74 crystals, 83 quadrupole couplings of various elements lay typically 10% from the measured ones, and within 25% four times in five, though small ones can be far off."}, "notes": ["The gradients are for atoms at rest. Vzz is the tensor's principal value of largest size. A coupling is the size of eQVzz/h, for the isotope's tabulated quadrupole moment Q (Stone, IAEA, INDC(NDS)-0833, 2021). A site's number counts its element's sites in the structure's order.", "Any hyperfine field from the 4f moments of Tm is left out.", "The remaining notes are on the crystal's structure and ground state.", "A real form can lie above another if it is made at high pressure or temperature. DFT can also misrank two forms, as r²SCAN puts rutile above anatase, and hcp Co above bcc.", "Tm is calculated as trivalent, with its 4f electrons held in the core, so their moment and levels are left out. Its PAW file is pslibrary's, regenerated with an added f projector that was set by agreement with VASP.", "Tm's empty 4f level may really lie below the conduction band, and narrow the gap.", "The gap in r²SCAN is usually too narrow, unless a real 4f level lies inside it."], "caution": "Some of these results are doubtful; see the notes after them.", "values": {"sites": {"Tm": {"Vzz_1e21_V_per_m2": null}, "Ge": {"Vzz_1e21_V_per_m2": -8.36, "asymmetry": 0.46, "isotope": "73Ge", "quadrupole_coupling_size_MHz": 39.6, "highest_NQR_line_MHz": 6.49}, "O1": {"Vzz_1e21_V_per_m2": 11.9, "asymmetry": 0.32, "Vzz_axis": "at 23° to its shortest bond (to Ge)", "isotope": "17O", "quadrupole_coupling_size_MHz": 7.35, "highest_NQR_line_MHz": 2.16}, "O2": {"Vzz_1e21_V_per_m2": 9.06, "asymmetry": 0.17, "Vzz_axis": "at right angles to c (towards a neighbouring Ge)", "isotope": "17O", "quadrupole_coupling_size_MHz": 5.61, "highest_NQR_line_MHz": 1.67}, "O3": {"Vzz_1e21_V_per_m2": 7.68, "asymmetry": 0.04, "Vzz_axis": "towards a neighbouring Ge", "isotope": "17O", "quadrupole_coupling_size_MHz": 4.76, "highest_NQR_line_MHz": 1.43}, "O4": {"Vzz_1e21_V_per_m2": 9.64, "asymmetry": 0.16, "Vzz_axis": "towards a neighbouring Ge", "isotope": "17O", "quadrupole_coupling_size_MHz": 5.96, "highest_NQR_line_MHz": 1.78}}}, "structure": {"cell": {"a": 6.727, "c": 12.25}, "sites": [["Tm", "8b", 0.1271, 0.3555, 0.1144], ["Ge", "8b", 0.1009, 0.1502, 0.632], ["O", "4a", 0.8041, 0.8041, 0], ["O", "8b", 0.0356, 0.0783, 0.8714], ["O", "8b", 0.0651, 0.6623, 0.1793], ["O", "8b", 0.1432, 0.321, 0.2938]], "relaxed_in": "r²SCAN", "starting_structure": "a calculated one from the Materials Project"}, "ground_state": {"method": "r²SCAN", "program": "our DFT code", "energy_above_hull_meV_per_atom": 19, "magnetic_order_without_4f_moments": "none"}, "notes_on_the_results": {"notes": ["In 10²¹ V/m², Vzz comes out as +15.0 (asymmetry 0.82) at Tm. That isn't given as a value, since the 4f electrons are frozen as a round shell, which leaves out their own gradient.", "By Löwdin's projections, O1's p orbital along the axis of Vzz holds 1.49 electrons, and the two across it 1.80 each on average; O2's p orbital along the axis of Vzz holds 1.54 electrons, and the two across it 1.76 each on average; O4's p orbital along the axis of Vzz holds 1.53 electrons, and the two across it 1.76 each on average. These counts move charge from anions to cations, so they compare only between sites with like neighbours, and to about 0.03 electron. In our tests such counts followed large changes of a gradient, but not always those of about 10%.", "Where the asymmetry is near 1, Vzz's sign and axis say little.", "The remaining notes are on the crystal's structure and ground state.", "The crystal lies 19 meV per atom above another structure of this formula, one built by analogy with a form of Ho₂Ge₂O₇, in space group Fd-3m."]}, "run_times": {"this_property": ["Our DFT code, r²SCAN single point with electric field gradients (44 atoms, 64 k-points): 24 s on 16 vCPUs (AMD EPYC).", "Our DFT code, r²SCAN single point (44 atoms, 64 k-points): 30 s on 16 vCPUs (AMD EPYC).", "Together these used 14 vCPU-minutes."]}}